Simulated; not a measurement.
{"formula": "La2Cu5Ga3", "space_group": "Ibam", "property": "relaxed structure and formation energy", "method": {"name": "r²SCAN", "program": "dft", "known_error": "On alloys and other crystals with few anions or none in our tests, it missed measured formation enthalpies by 0.05 eV per atom and volumes by 1.5% on average. Its competing phases and elements may have used any of our builds. Put on one zero, their energies agreed within 0.13 meV per atom in nine of ten, but about one magnetic run in fifty ended in another state."}, "notes": ["A learned potential took the relaxation's first steps, and DFT finished it. No distortion of lower symmetry was looked for, except any that an order of spins or orbitals brings, so the crystal may be unstable against one.", "The hull is built from a list of measured and predicted phases of these elements, in the same method. Most of those were relaxed by a learned potential and then loosely by DFT, which in a few left the potential's cell as it was.", "In our tests the cohesive energies of 22 transition metals missed by 0.4 eV per atom on average, and a compound carries its elements' errors in proportion.", "The states at the Fermi level are averaged over about 0.1 eV.", "A label such as Cu1 counts that element's sites, in the structure's order.", "The formation energy is relative to double hcp La, fcc Cu and α-Ga.", "Our list of phases has no other structure of this formula, so none was compared."], "structure": {"cell": {"a": 9.714, "b": 11.992, "c": 6.187}, "sites": [["La", "8j", 0.2406, 0.1259, 0], ["Cu", "4a", 0, 0, 0.25], ["Cu", "8g", 0, 0.2618, 0.25], ["Cu", "8j", 0.1321, 0.3812, 0], ["Ga", "4b", 0.5, 0, 0.25], ["Ga", "8j", 0.1175, 0.8703, 0]], "relaxed_in": "r²SCAN", "before_relaxation": {"source": "a calculated one from the Alexandria database", "space_group": "Ibam", "cell": {"a": 9.945, "b": 12.1, "c": 6.121}, "sites": [["La", "8j", 0.2369, 0.1262, 0], ["Cu", "4a", 0, 0, 0.25], ["Cu", "8g", 0, 0.2673, 0.25], ["Cu", "8j", 0.1397, 0.3838, 0], ["Ga", "4b", 0.5, 0, 0.25], ["Ga", "8j", 0.1154, 0.8673, 0]]}}, "values": {"formation_energy_eV_per_atom": -0.368, "energy_above_hull_meV_per_atom": 50, "cohesive_energy_eV_per_atom": 3.95, "band_gap_eV": 0.0, "states_at_fermi_level_per_eV_per_atom": 0.72, "unenhanced_sommerfeld_coefficient_mJ_per_K2_per_mol_of_atoms": 1.7, "density_g_per_cm3": 7.42, "volume_Å3_per_atom": 18.02, "magnetic_order": "none", "dimensions_of_bonding": 3, "is_polar": false, "nearest_neighbours_Å": {"Cu–Ga": 2.44, "Cu–Cu": 2.47, "La–Cu": 3.18}, "neighbours": {"La": "10 Cu at 3.18 to 3.33 Å and 7 Ga at 3.24 to 3.48 Å", "Cu1": "4 Ga at 2.47 Å, 4 Cu (2 at 3.09 and 2 at 3.14 Å) and 4 La at 3.18 Å", "Cu2": "2 Cu at 2.47 Å, 3 Ga (2 at 2.49 and 1 at 2.86 Å) and 4 La (2 at 3.24 and 2 at 3.25 Å) [3 more Cu at 3.09 to 3.14 Å]", "Cu3": "3 Ga (1 at 2.44 and 2 at 2.46 Å), 2 Cu at 2.47 Å and 4 La (1 at 3.18, 1 at 3.24 and 2 at 3.33 Å)", "Ga1": "6 Cu (4 at 2.46 and 2 at 2.86 Å), 2 Ga at 3.09 Å and 4 La at 3.32 Å [distorted cuboctahedron]", "Ga2": "5 Cu (1 at 2.44, 2 at 2.47 and 2 at 2.49 Å) and 5 La at 3.24 to 3.48 Å"}, "lowest_mixture_of_other_formulas": [{"formula": "LaGa2", "space_group": "P6/mmm", "share_of_atoms": 0.45, "formation_energy_eV_per_atom": -0.819, "structure_is_from": "the Materials Project"}, {"formula": "LaCu13", "space_group": "Fm-3c", "share_of_atoms": 0.438, "formation_energy_eV_per_atom": -0.077, "structure_is_from": "the Materials Project"}, {"formula": "LaCu5", "space_group": "P6/mmm", "share_of_atoms": 0.113, "formation_energy_eV_per_atom": -0.137, "structure_is_from": "the Materials Project"}], "energy_above_that_mixture_meV_per_atom": 50}, "notes_on_the_results": {"notes": ["The relaxed crystal is itself among the listed phases, one from Alexandria.", "No lower state came from starting with parallel or opposed spins."]}, "run_times": {"relaxation_and_ground_state": ["The learned potential PET-MAD, first guess at the structure, which DFT may not use (20 atoms): 20 s on 4 vCPUs (AMD EPYC).", "r²SCAN single point, 9 runs: from 20 s (20 atoms, 96 k-points, light settings) to 2.2 min (40 atoms, 48 k-points, spin-polarised, light settings) on 4 vCPUs, summing to 8.9 min.", "r²SCAN single point, 2 runs (20 atoms): 11 s (288 k-points) and 22 s (96 k-points, spin-polarised, light settings) on 16 vCPUs.", "r²SCAN relaxation (20 atoms, 144 k-points, 5 steps): 97 s on 4 vCPUs (Intel Xeon 6975P-C).", "r²SCAN single point with band energies (20 atoms, 144 k-points, bands at 122 k-points): 74 s on 4 vCPUs (AMD EPYC 9R45).", "Together these used 57 vCPU-minutes."]}}